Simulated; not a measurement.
{"formula": "BaTe2", "space_group": "I4/mcm", "property": "Seebeck coefficient against doping and temperature", "of": {"carriers": "electrons"}, "method": {"name": "Boltzmann equation at a constant relaxation time, on r²SCAN's bands with spin–orbit coupling and without rVV10", "program": "The DFT code and BoltzTraP2 26.3.1", "known_error": "In our tests on 18 doped crystals with gaps under 1 eV in r²SCAN, it missed 76 measured coefficients by 24 μV/K in the median, and nine in ten by under 100."}, "notes": ["BoltzTraP2 interpolated the bands from 334 k-points that symmetry leaves distinct, and misses further points near the edges by about 1 meV.", "Each mass is that of one parabolic band with as many electrons and the same conductivity or Seebeck coefficient. Those are of the electrons alone, and count the undoped crystal's own among them.", "The values without an axis are for grains of all orientations side by side.", "While one sign of carrier conducts, the coefficient depends on how the relaxation time changes with energy, and not on its length. The second set of values has scattering in proportion to the density of states, which in doped crystals missed measurements by more, nearly always falling short, and sometimes had the wrong sign.", "Doping only moves the Fermi level in the static crystal's bands, which is crude at 10²¹ per cm³. Phonon drag and polarons are left out, and whether the crystal can be so doped or so heated isn't calculated.", "The remaining notes are on the crystal's structure and ground state.", "Without spin–orbit coupling, a narrow gap in r²SCAN+rVV10 of a compound of Sb, Te, Hg or Tl can be too wide as well as too narrow."], "caution": "Some of these results are doubtful; see the notes after them.", "structure": {"cell": {"a": 7.204, "c": 8.925}, "sites": [["Ba", "4a", 0, 0, 0.25], ["Te", "8h", 0.1368, 0.6368, 0]], "relaxed_in": "r²SCAN+rVV10", "starting_structure": "a calculated one from the Materials Project"}, "values": {"net_doping_per_cm3": [1e+18, 1e+19, 1e+20, 1e+21], "seebeck_coefficient_microvolt_per_K": {"300 K": [-571, -374, -193, -80], "600 K": [-673, -492, -299, -136], "900 K": [-157, -500, -354, -171]}, "seebeck_coefficient_with_scattering_by_density_of_states_microvolt_per_K": {"300 K": [-498, -302, -125, -17], "600 K": [-506, -404, -214, -72], "900 K": [309, -218, -279, -123]}, "seebeck_coefficient_by_axis_microvolt_per_K": {"a": {"300 K": [-572, -375, -194, -81], "600 K": [-675, -494, -301, -138], "900 K": [-156, -501, -356, -173]}, "c": {"300 K": [-558, -362, -178, -64], "600 K": [-650, -467, -275, -113], "900 K": [-167, -476, -327, -145]}}, "conductivity_over_relaxation_time_1e18_per_ohm_m_s": {"300 K": [0.06, 0.59, 5.7, 47], "600 K": [0.051, 0.5, 4.9, 43], "900 K": [0.18, 0.47, 4.3, 38]}, "conductivity_over_relaxation_time_by_axis_1e18_per_ohm_m_s": {"a": {"300 K": [0.081, 0.81, 7.8, 66], "600 K": [0.071, 0.7, 6.8, 60], "900 K": [0.26, 0.65, 6.0, 54]}, "c": {"300 K": [0.016, 0.16, 1.5, 9.8], "600 K": [0.012, 0.12, 1.1, 8.4], "900 K": [0.037, 0.096, 0.87, 7.1]}}, "undoped_seebeck_coefficient_microvolt_per_K": {"600 K": -24, "900 K": -21}, "undoped_seebeck_coefficient_with_scattering_by_density_of_states_microvolt_per_K": {"600 K": 495, "900 K": 347}, "undoped_seebeck_coefficient_by_axis_microvolt_per_K": {"a": {"600 K": -23, "900 K": -20}, "c": {"600 K": -46, "900 K": -39}}, "undoped_conductivity_over_relaxation_time_1e18_per_ohm_m_s": {"600 K": 0.01, "900 K": 0.18}, "undoped_conductivity_over_relaxation_time_by_axis_1e18_per_ohm_m_s": {"a": {"600 K": 0.014, "900 K": 0.26}, "c": {"600 K": 0.0023, "900 K": 0.037}}, "undoped_carriers_of_each_sign_per_cm3": {"600 K": 9.3e+16, "900 K": 1.9e+18}, "fermi_level_above_the_conduction_band_bottom_eV": {"300 K": [-0.1, -0.04, 0.03, 0.16], "600 K": [-0.28, -0.16, -0.03, 0.13], "900 K": [-0.41, -0.3, -0.12, 0.1]}, "conductivity_mass_in_electron_masses": {"300 K": [0.47, 0.47, 0.49, 0.6], "600 K": [0.56, 0.56, 0.57, 0.66], "900 K": [0.65, 0.65, 0.66, 0.73]}, "seebeck_mass_in_electron_masses": {"300 K": [1.8, 1.8, 1.9, 2.8], "600 K": [2.3, 2.3, 2.3, 2.7], "900 K": [2.4, 2.4, 2.4, 2.5]}, "highest_power_factor_over_relaxation_time_1e10_W_per_m_K2_s": {"300 K": 30, "600 K": 79, "900 K": 110}, "doping_at_that_power_factor_per_cm3": {"300 K": 9e+20, "600 K": 9e+20, "900 K": 1e+21}, "seebeck_coefficient_at_that_power_factor_microvolt_per_K": {"300 K": -84, "600 K": -141, "900 K": -171}, "with_a_coefficient_of_at_least_100_microvolt_per_K": {"highest_power_factor_over_relaxation_time_1e10_W_per_m_K2_s": {"300 K": 29}, "doping_at_that_power_factor_per_cm3": {"300 K": 6e+20}, "seebeck_coefficient_at_that_power_factor_microvolt_per_K": {"300 K": -100}}, "gap_of_these_bands_eV": 0.7}, "ground_state": {"method": "r²SCAN+rVV10", "program": "dft", "energy_above_hull_meV_per_atom": 0, "magnetic_order": "none"}, "notes_on_the_results": {"notes": ["The undoped crystal's own electrons and holes change the coefficient by 10 μV/K or more up to 10¹⁸ per cm³ at 600 K and up to 10¹⁹ at 900 K, and the second set's often at heavier doping and lower temperature too. Those values hang on the gap, and on giving electrons and holes the same relaxation time. r²SCAN usually makes a gap too narrow. HSE06 gives these bands a gap of 1.06 eV.", "The bands have a gap of 0.70 eV, against a gap of 0.75 eV without spin–orbit coupling.", "Within 0.3 eV of their bottom, the conduction bands have minima at a point near k = (0.26, 0.26, 0) (4 valleys). Here k is in the reciprocal axes of the conventional cell. Valleys with a barrier of under 15 meV between them count as one.", "The undoped values hang on the gap, and the coefficient above all on the assumption that electrons and holes have the same relaxation time. At 600 and 900 K the two sets disagree even in its sign, so the bands alone don't settle it. At 600 K they hold only for a perfect crystal, since a real one's defects can outnumber so few carriers. At 300 K the gap is too wide for the sums to give them.", "The highest power factor is sought among the dopings of 10¹⁷ to 10²¹ per cm³ that give the coefficient the carriers' own sign, and leave the Fermi level within 0.5 eV of the gap. At 900 K it is still rising at one of those limits. At 300 K its coefficient is under 100 μV/K in size, so the carriers' own conduction of heat would leave a poor thermoelectric.", "The remaining notes are on the crystal's structure and ground state.", "Learned potentials relaxed some other structures of this formula and put them higher, and DFT didn't calculate them, so one may still be lower."]}, "run_times": {"this_property": ["r²SCAN single point, 2 runs (6 atoms): 7 s (75 k-points) and 7 s (192 k-points) on 4 vCPUs (AMD EPYC).", "r²SCAN single point with band energies, 2 runs (6 atoms, 5×5×5 k-mesh): 7 s (bands at 11 k-points) and 12 s (bands at 59 k-points) on 4 vCPUs (AMD EPYC).", "r²SCAN+SOC single point with band energies, 3 runs (6 atoms, 72 k-points): from 11 s (bands at 27 k-points) to 41 s (bands at 206 k-points) on 16 vCPUs (AMD EPYC), summing to 79 s.", "BoltzTraP2, band interpolation and Boltzmann transport (6 atoms, 5 bands, 334 irreducible k-points): 5 s on 4 vCPUs (Intel Xeon).", "BoltzTraP2, band interpolation and search for valleys (6 atoms, 5 bands, 334 irreducible k-points): 2 s on 4 vCPUs (Intel Xeon).", "Together these used 24 vCPU-minutes."]}}